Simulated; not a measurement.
{"formula": "Ba2NiTeO6", "space_group": "R-3m", "property": "infrared spectrum", "method": {"name": "r²SCAN+U (U = 2.4 eV on Ni), from the harmonic vibrations at Γ and the Born charges, with those charges from Berry phases, and with the electronic permittivity in HSE06", "program": "dft", "known_error": "In our tests of r²SCAN on 200 measured infrared and Raman lines of 41 crystals, half of the frequencies were within 1.6% and nine in ten within 7%, soft ones worst, but no intensity was compared with a measurement; none of those tests was on a magnet."}, "notes": ["By symmetry, the optical modes are 7A1g + 9Eg, seen in Raman spectra alone; 8A2u + 10Eu, seen in infrared spectra alone; and 2A1u + 2A2g, seen in neither.", "The magnetic order has less symmetry than the atoms, and the modes are averaged over its domains, so any splitting that it causes is left out.", "The lines are at their harmonic, transverse frequencies, and a negative one is imaginary. Stability away from Γ wasn't calculated. Intensities are areas, averaged over directions and for a mole of the formula as it's written. A relative one has the largest as 100, and is null where symmetry forbids the line. Brackets give the direction of the field that is absorbed. Only the main shares of the kinetic energy are given. A line with no motion named may still stretch bonds.", "The values leave out spin–orbit coupling.", "The remaining notes are on the crystal's structure and ground state.", "In our tests on oxides of divalent Mn or Ni, the gap in r²SCAN with a U was mostly too narrow, by up to 1.8 eV.", "r²SCAN+U can choose the wrong magnetic order, or give one to a crystal that really has none."], "caution": "Some of these results are doubtful; see the notes after them.", "structure": {"cell": {"a": 5.815, "c": 28.67}, "sites": [["Ba", "6c", 0, 0, 0.126], ["Ba", "6c", 0, 0, 0.2841], ["Ni", "6c", 0, 0, 0.4062], ["Te", "3a", 0, 0, 0], ["Te", "3b", 0, 0, 0.5], ["O", "18h", 0.1524, 0.8476, 0.4591], ["O", "18h", 0.1557, 0.8443, 0.0391]], "relaxed_in": "r²SCAN+U (U = 2.4 eV on Ni)", "starting_structure": "a measured one from the Crystallography Open Database"}, "values": {"infrared_active_lines": 18, "strongest_line_cm-1": 611, "its_intensity_km_per_mol": 908, "total_intensity_km_per_mol": 6361, "highest_polar_longitudinal_frequency_cm-1": 752, "lines": [{"frequency_cm-1": -17, "symmetry": "Eg", "relative_intensity": null, "raman_active": true, "kinetic_energy": "O 80%"}, {"frequency_cm-1": 58, "symmetry": "A2g", "relative_intensity": null, "raman_active": false, "kinetic_energy": "O 100%"}, {"frequency_cm-1": 82, "symmetry": "Eu (⊥ c)", "relative_intensity": 0, "raman_active": false, "kinetic_energy": "Ba 63%, Te 23%"}, {"frequency_cm-1": 87, "symmetry": "A1g", "relative_intensity": null, "raman_active": true, "kinetic_energy": "Ba 98%"}, {"frequency_cm-1": 91, "symmetry": "A2u (∥ c)", "relative_intensity": 16, "raman_active": false, "kinetic_energy": "Ba 71%"}, {"frequency_cm-1": 98, "symmetry": "A2u (∥ c)", "relative_intensity": 9, "raman_active": false, "kinetic_energy": "Ba 78%"}, {"frequency_cm-1": 100, "symmetry": "Eg", "relative_intensity": null, "raman_active": true, "kinetic_energy": "Ba 82%, O 17%"}, {"frequency_cm-1": 106, "symmetry": "A1g", "relative_intensity": null, "raman_active": true, "kinetic_energy": "Ba 98%"}, {"frequency_cm-1": 115, "symmetry": "Eg", "relative_intensity": null, "raman_active": true, "kinetic_energy": "Ba 99%"}, {"frequency_cm-1": 122, "symmetry": "Eu (⊥ c)", "relative_intensity": 48, "raman_active": false, "kinetic_energy": "Ba 52%, O 20%, Te 19%"}, {"frequency_cm-1": 140, "symmetry": "Eu (⊥ c)", "relative_intensity": 20, "raman_active": false, "kinetic_energy": "Te 39%, Ba 35%, O 26%"}, {"frequency_cm-1": 169, "symmetry": "A2g", "relative_intensity": null, "raman_active": false, "kinetic_energy": "O 100%"}, {"frequency_cm-1": 176, "symmetry": "Eg", "relative_intensity": null, "raman_active": true, "kinetic_energy": "O 72%, Ni 24%"}, {"frequency_cm-1": 179, "symmetry": "A2u (∥ c)", "relative_intensity": 14, "raman_active": false, "kinetic_energy": "Te 55%, O 32%"}, {"frequency_cm-1": 216, "symmetry": "Eu (⊥ c)", "relative_intensity": 24, "raman_active": false, "kinetic_energy": "Ni 66%, O 25%"}, {"frequency_cm-1": 224, "symmetry": "Eg", "relative_intensity": null, "raman_active": true, "kinetic_energy": "Ni 68%, O 31%", "motion": "stretches Ni–O"}, {"frequency_cm-1": 234, "symmetry": "A1u", "relative_intensity": null, "raman_active": false, "kinetic_energy": "O 100%"}, {"frequency_cm-1": 245, "symmetry": "Eu (⊥ c)", "relative_intensity": 0, "raman_active": false, "kinetic_energy": "O 95%"}, {"frequency_cm-1": 252, "symmetry": "A1g", "relative_intensity": null, "raman_active": true, "kinetic_energy": "Ni 93%"}, {"frequency_cm-1": 258, "symmetry": "A1u", "relative_intensity": null, "raman_active": false, "kinetic_energy": "O 100%"}, {"frequency_cm-1": 264, "symmetry": "A2u (∥ c)", "relative_intensity": 73, "raman_active": false, "kinetic_energy": "Ni 52%, O 30%, Te 18%", "motion": "stretches Ni–O"}, {"frequency_cm-1": 322, "symmetry": "Eu (⊥ c)", "relative_intensity": 0, "raman_active": false, "kinetic_energy": "O 100%", "motion": "stretches Ni–O"}, {"frequency_cm-1": 345, "symmetry": "Eu (⊥ c)", "relative_intensity": 93, "raman_active": false, "kinetic_energy": "O 55%, Te 42%"}, {"frequency_cm-1": 364, "symmetry": "Eg", "relative_intensity": null, "raman_active": true, "kinetic_energy": "O 100%"}, {"frequency_cm-1": 365, "symmetry": "A2u (∥ c)", "relative_intensity": 49, "raman_active": false, "kinetic_energy": "Te 48%, O 37%"}, {"frequency_cm-1": 377, "symmetry": "A1g", "relative_intensity": null, "raman_active": true, "kinetic_energy": "O 99%"}, {"frequency_cm-1": 390, "symmetry": "Eu (⊥ c)", "relative_intensity": 66, "raman_active": false, "kinetic_energy": "O 73%, Te 22%"}, {"frequency_cm-1": 401, "symmetry": "Eg", "relative_intensity": null, "raman_active": true, "kinetic_energy": "O 99%"}, {"frequency_cm-1": 442, "symmetry": "A2u (∥ c)", "relative_intensity": 24, "raman_active": false, "kinetic_energy": "O 86%", "motion": "stretches Ni–O"}, {"frequency_cm-1": 465, "symmetry": "A1g", "relative_intensity": null, "raman_active": true, "kinetic_energy": "O 97%", "motion": "stretches Ni–O"}, {"frequency_cm-1": 577, "symmetry": "Eg", "relative_intensity": null, "raman_active": true, "kinetic_energy": "O 99%", "motion": "stretches Te–O"}, {"frequency_cm-1": 606, "symmetry": "Eg", "relative_intensity": null, "raman_active": true, "kinetic_energy": "O 100%", "motion": "stretches Te–O and Ni–O"}, {"frequency_cm-1": 611, "symmetry": "Eu (⊥ c)", "relative_intensity": 100, "raman_active": false, "kinetic_energy": "O 87%", "motion": "stretches Te–O"}, {"frequency_cm-1": 644, "symmetry": "Eu (⊥ c)", "relative_intensity": 93, "raman_active": false, "kinetic_energy": "O 91%", "motion": "stretches Te–O and Ni–O"}, {"frequency_cm-1": 666, "symmetry": "A2u (∥ c)", "relative_intensity": 61, "raman_active": false, "kinetic_energy": "O 90%", "motion": "stretches Te–O"}, {"frequency_cm-1": 684, "symmetry": "A1g", "relative_intensity": null, "raman_active": true, "kinetic_energy": "O 100%", "motion": "stretches Te–O"}, {"frequency_cm-1": 734, "symmetry": "A2u (∥ c)", "relative_intensity": 8, "raman_active": false, "kinetic_energy": "O 88%", "motion": "stretches Te–O"}, {"frequency_cm-1": 741, "symmetry": "A1g", "relative_intensity": null, "raman_active": true, "kinetic_energy": "O 99%", "motion": "stretches Te–O and Ni–O"}]}, "ground_state": {"method": "r²SCAN+U", "program": "dft", "energy_above_hull_meV_per_atom": 0, "magnetic_order": "antiferromagnetic"}, "notes_on_the_results": {"notes": ["The field's k-mesh was a little too coarse. So HSE06's response is corrected by half of the change that PBEsol+U shows from that mesh to a converged one, since HSE06's electronic permittivity changed by about that share in our tests. Uncorrected, the mean electronic permittivity is 3.80. In our tests HSE06's electronic permittivity was 5% below the measured one in MnO, and 7 to 25% below PBEsol+U's in four oxides.", "The measured lines, matched by symmetry and order, are from Badola et al. (arXiv:2311.08028; at 300 K).", "The second strongest line, at 644 cm⁻¹, is 93% as strong as the strongest, so a small error could make them change places.", "The Born charges, as means over directions and each element's atoms, are 2.84 for Ba, 2.15 for Ni, 4.91 for Te and −2.12 for O.", "The lowest vibration at Γ, at 17i cm⁻¹, is too near zero to tell whether the crystal would distort."]}, "run_times": {"this_property": ["r²SCAN+U finite-difference Γ-point phonons with their ground state (40 atoms, 16 k-points, spin-polarised): 81 min on 16 vCPUs (AMD EPYC).", "r²SCAN+U single point with Berry-phase polarisation, 37 runs (40 atoms, 48 k-points, spin-polarised): 3.4 to 7.6 min each on 16 vCPUs (AMD EPYC), summing to 3.9 h.", "HSE06 single point (40 atoms, 6 k-points, spin-polarised): 37 s on 16 vCPUs (AMD EPYC).", "HSE06 DFPT permittivity and Born charges with their ground state (40 atoms, 6 k-points, spin-polarised): 37 min on 32 vCPUs (AMD EPYC).", "PBEsol+U single point (40 atoms, 16 k-points, spin-polarised): 28 s on 4 vCPUs (AMD EPYC).", "PBEsol+U single point (40 atoms, 80 k-points, spin-polarised): 29 s on 16 vCPUs (AMD EPYC).", "PBEsol+U single point with band energies, 2 runs (40 atoms, 80 k-points, spin-polarised): 33 s (bands at 16 k-points) and 70 s (bands at 53 k-points) on 16 vCPUs (AMD EPYC).", "PBEsol+U DFPT permittivity and Born charges with their ground state (40 atoms, 6 k-points, spin-polarised): 4.1 min on 16 vCPUs (AMD EPYC).", "PBEsol+U DFPT permittivity and Born charges with their ground state (40 atoms, 36 k-points, 128-point k-mesh for the field's response in a reduced basis, spin-polarised): 19 min on 32 vCPUs (AMD EPYC).", "Together these used 115 vCPU-hours."]}}